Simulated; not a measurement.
{"formula": "GdVO4", "space_group": "I4_1/amd", "property": "a calculation that gave no result", "of": {"calculation": "a search for hops in a learned potential", "settings": {"ion": "Gd", "by": "interstitial"}}, "method": {"name": "a search for hops in a learned potential, for the crystal as relaxed in r²SCAN", "program": "UPET 0.3.1, and the DFT code"}, "notes": ["The remaining notes are on the crystal's structure and ground state.", "In a wide-gap oxide of Ti, V, Nb, Ta, Mo or W, the gap in r²SCAN is typically 0 to 15% below the measured edge of absorption, by our tests.", "r²SCAN can choose the wrong magnetic order, or give one to a crystal that really has none."], "structure": {"origin_choice": 2, "cell": {"a": 7.214, "c": 6.34}, "sites": [["Gd", "4a", 0, 0.75, 0.125], ["V", "4b", 0, 0.25, 0.375], ["O", "16h", 0, 0.0676, 0.2032]], "relaxed_in": "r²SCAN", "starting_structure": "a measured one from the Crystallography Open Database"}, "ground_state": {"method": "r²SCAN", "program": "dft", "energy_above_hull_meV_per_atom": 0, "magnetic_order": "antiferromagnetic"}, "notes_on_the_results": {"notes": ["No barrier is given for interstitial Gd, since the search in the learned potential failed to reach the saddle of a hop that may decide the barrier. So DFT had no sound path to calculate. The search ran in the learned potential PET-OMat, in a supercell of 48 atoms that repeats every 9.6 Å, with the crystal's lattice held. The interstitial and its saddles were then relaxed again in a cell of 288 atoms (16.3 Å), whose energies are given. The potential has no notion of charge. The interstitial is at (0.29, 0.00, 0.00), with 6 O at 2.18 to 2.31 Å and 2 V at 2.84 Å. Energies are counted from the interstitial's lowest form. The lowest hops are one in which 2 atoms move together, by 2.87 and 2.87 Å, with its saddle at 0.31 eV (1.14 in the smaller cell); one of 1.63 Å, at 0.32 eV in the smaller cell; another in which 2 atoms move together, by 2.87 and 2.87 Å, at 0.32 eV (1.14 in the smaller cell); one in which 2 atoms move together, by 3.36 and 2.87 Å, at 0.33 eV (1.17 in the smaller cell); one in which 2 atoms move together, by 3.34 and 2.87 Å, at 1.06 eV in the smaller cell. A saddle that is given only for the smaller cell couldn't be followed into the larger. Of 15 candidate hops, 8 were followed to a saddle. As the potential relaxes them, without DFT, the hops that it followed to a saddle cross the crystal along a, or along a like direction in a separate row at 0.31 eV, which fails a check and may be far off. That figure doesn't count as a value. Halfway along, and roughly relaxed by the potential in the smaller cell, one hop whose saddle wasn't reached lies at 0.21 eV. The search broke down there, so that is no result. Its band had its highest image at 33.02 eV when given up, which is no result either. Every barrier, place, length and energy here, but the perfect crystal's, comes from structures that the learned potential relaxed and DFT didn't. Fixed settings of the search for hops, unless a run says otherwise: BFGS relaxes the defect's forms to 0.015 eV/Å or for 150 steps, whichever comes first. A band starts with 5 to 9 images between its ends, and has springs of 1 eV/Å² and the improved tangent. FIRE moves it to 0.3 eV/Å or for 25 steps, and then, with its top image climbing and looser limits for the others, to 0.04 eV/Å or for 80 steps. A band that passes a resting place is split there. A top image that hasn't settled is then moved on its own, by BFGS. A hop is given up if its ends relax to other places, if over 0.12 eV/Å is left on its top image, or if an atom jumps over 2.2 Å between images. In a larger cell BFGS relaxes each form and saddle to 0.01 eV/Å or for 110 steps, with a saddle kept from moving along its band. Any band still running 120 minutes into the search is stopped, and so is any relaxation at 180 minutes. Within one search, any second potential only recalculates the energies, with no atom moved, and its figures aren't given here."]}, "run_times": {"this_calculation": ["The learned potential PET-OMat, relaxations and nudged elastic bands for an interstitial's hops (49 atoms, at least 8 paths, minima and saddles relaxed again with 289 atoms): 23 min on 16 vCPUs (Intel Xeon)."]}}